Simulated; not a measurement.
{"formula": "SrSi7P10", "space_group": "P1", "property": "point defect", "of": {"defect": "S on P's site", "site": ["P", "1a", 0.5452, 0.1608, 0.9139]}, "method": {"name": "HSE06 supercell at one k-point, with the atoms held where r²SCAN left them after a search in PBEsol, and corrected for its size", "program": "VASP 6.6.1, with our DFT code for the band gap and the permittivities, and pydefect 0.10.1 for the correction", "known_error": "Twenty donors' levels were 0.13 eV from measured ones on average, but the eight deeper than 0.1 eV were 0.3 off and the worst 1.2."}, "notes": ["Only the nearest neighbours are listed, so longer bonds may be left out.", "A shallow level's depth isn't the hybrid's own, since the model takes its mass and permittivity from the study in r²SCAN."], "caution": "Some of these results are doubtful; see the notes after them.", "structure": {"cell": {"a": 6.185, "b": 8.095, "c": 8.193, "alpha": 106.77, "beta": 99.14, "gamma": 105.19}, "sites": [["Sr", "1a", -0.0001, 0.0031, 0.0009], ["Si", "1a", 0.0431, 0.8233, 0.4481], ["Si", "1a", 0.2342, 0.5837, 0.0865], ["Si", "1a", 0.4197, 0.2963, 0.7406], ["Si", "1a", 0.4875, 0.6384, 0.5226], ["Si", "1a", 0.5702, 0.0096, 0.363], ["Si", "1a", 0.6662, 0.3803, 0.1713], ["Si", "1a", 0.9501, 0.4617, 0.6196], ["P", "1a", 0.1027, 0.3513, 0.8182], ["P", "1a", 0.2136, 0.7252, 0.6468], ["P", "1a", 0.28, 0.092, 0.4569], ["P", "1a", 0.3508, 0.4269, 0.2509], ["P", "1a", 0.443, 0.8462, 0.081], ["P", "1a", 0.5452, 0.1608, 0.9139], ["P", "1a", 0.6722, 0.5546, 0.7285], ["P", "1a", 0.7579, 0.9046, 0.5586], ["P", "1a", 0.8392, 0.2518, 0.3473], ["P", "1a", 0.9161, 0.6389, 0.1644]], "relaxed_in": "r²SCAN", "starting_structure": "a calculated one from the Open Quantum Materials Database"}, "values": {"host_band_gap_eV": 1.36, "stable_charges": [1, 0], "transition_levels": [{"charges": "+1/0", "above_valence_band_eV": 1.34, "below_conduction_band_eV": 0.02, "kind": "shallow donor"}]}, "ground_state": {"method": "r²SCAN", "program": "our DFT code", "energy_above_hull_meV_per_atom": 0, "magnetic_order": "none"}, "notes_on_the_results": {"notes": ["Charges from +1 to −1 were calculated, in a supercell of 54 atoms whose images lie 9.5 Å apart. There, at one mean-value k-point, away from Γ, VASP relaxed eleven defect structures with PBEsol, and then, with r²SCAN, the best at each charge that the defect held. A relaxation stops, often at its first step in the second functional, once it is predicted to gain under 4 meV more in the first or 8 meV in the second, and that gain is counted. One that runs out of steps may have up to 50 meV left. The size correction (after Kumagai and Oba) uses a static permittivity of 14.8 to 19.0 by axis. Of three sites it is on the one that is lowest at a charge of +1, by 0.80 and 0.82 eV in PBEsol. Its other charges were started only there, and on another site its levels may differ. Of the ten sites that P has, only three were calculated.", "VASP then ran HSE06 on two of the defect's structures and on the perfect cell, with the atoms held. Those are the states that were stable in r²SCAN or might become so, and the hybrid hasn't tested any other charge. The valence-band top is the perfect cell's highest level, moved by r²SCAN's step from its k-point to the true top, and the gap of 1.4 eV is HSE06's by our DFT code.", "As the Fermi level rises through the gap, the defect's charge goes from +1 to 0. (+1/0) is shallow: no deeper state of its electron was found, and a hydrogen-like model with a calculated band mass of 0.38 free-electron masses binds it by roughly 0.019 eV. No negative state was found to be stable in the gap.", "Counting from the valence-band top, the study from r²SCAN's energies, in the same gap, has (+1/0) shallow, about 0.019 eV from the conduction-band bottom by a hydrogen-like model.", "At a charge of +1, it has 2 Si at 2.16 Å, where P had 2 Si at 2.19 Å.", "In HSE06 some of the charge is in a band at a charge of 0, so that state is left out.", "At a charge of −1 the extra electrons spread widely from each of the search's usual starting structures that settled in PBEsol, whose conduction band lies too low. So four distorted starting structures were relaxed again at a k-point where that band lies 0.42 eV higher. The lowest structure that kept those electrons localised was relaxed in r²SCAN at the usual k-point, and kept them there too.", "These further numbers aren't settled. A state at a charge of 0 isn't counted, since some of the charge is in a band. If it is counted, then by HSE06's own states, at +1 and 0, (+1/0) lies 0.05 eV inside the conduction band. The energy of so spread an electron depends on the cell. At its one k-point, the perfect crystal's lowest empty level lies 0.36 eV above the conduction-band bottom, and the electron gains up to 0.12 eV by exchange with itself.", "The remaining notes are on the crystal's structure and ground state.", "At its size, the gap in r²SCAN is typically 20 to 40% too narrow, by our tests, and can be under half the real one."]}, "run_times": {"this_property": ["Our DFT code, r²SCAN single point (18 atoms, 36 k-points): 31 s on 4 vCPUs (AMD EPYC).", "Our DFT code, HSE06 single point with band energies (18 atoms, 45 k-points, bands at 5 k-points): 3.4 min on 32 vCPUs (AMD EPYC).", "Our DFT code, r²SCAN single point with band energies (18 atoms, 60 k-points, bands at 4 k-points): 13 s on 16 vCPUs (AMD EPYC).", "Our DFT code, r²SCAN DFPT Γ-point phonons, permittivity and Born charges with their ground state (18 atoms, 80 k-points, further k-points of its own for the field's response): 3.3 min on 16 vCPUs (AMD EPYC).", "pydefect, finite-size charge corrections, 12 runs: 2 to 3 s each on 4 vCPUs, summing to 32 s.", "Its runs, timed or not, include those on the perfect crystal, and the semilocal search for the defect's structures."]}}